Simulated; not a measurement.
{"formula": "Np2O2Se", "space_group": "P-3m1", "property": "altermagnetism and spin splitting", "method": {"name": "r²SCAN", "program": "dft", "known_error": "Its classing of a given order agreed with a second analysis for all 137 antiferromagnets in our tests, so it is as sure as the calculated order and structure."}, "notes": ["These values belong to the calculated collinear order, which may well not be the real one, and another order would have others.", "The values leave out spin–orbit coupling.", "The remaining notes are on the crystal's structure and ground state.", "A partly filled 5f shell has several states in r²SCAN, and a calculation can end in one that is up to 0.1 eV per atom above the lowest, with another gap and another ranking of the magnetic orders.", "The moments on neptunium are the spins alone, without the orbital moment, which opposes the spin and is usually as large or larger. The real moments on neptunium, and their order, may be quite different, or they may vanish.", "r²SCAN puts the filled 5f levels of neptunium too high and the empty ones too low, so the real gap may be much wider than r²SCAN's, as it was by 1.5 to 2 eV in our tests of three dioxides.", "With spin–orbit coupling a gap in r²SCAN is usually too narrow, so it needn't be nearer the real one than the gap without.", "r²SCAN can choose the wrong magnetic order, or give one to a crystal that really has none."], "caution": "The crystal's structure or ground state is in some doubt; see the notes after the results.", "structure": {"cell": {"a": 3.962, "c": 7.075}, "sites": [["Np", "2d", "1/3", "2/3", 0.2875], ["O", "2d", "1/3", "2/3", 0.6236], ["Se", "1a", 0, 0, 0]], "relaxed_in": "r²SCAN", "starting_structure": "a calculated one from the Alexandria database"}, "values": {"is_altermagnet": false, "largest_spin_moment_within_a_sphere_μB": 3.3}, "ground_state": {"method": "r²SCAN", "program": "dft", "energy_above_hull_meV_per_atom": 0, "magnetic_order": "antiferromagnetic", "kind_of_order_is_decided_in_this_method": false}, "notes_on_the_results": {"notes": ["In the calculated order, spins are opposed in 1/3 of the Np–Np pairs at 3.78 Å and in 2/3 at 3.96 Å. The real crystal's pattern can be another.", "It isn't an altermagnet, since a translation takes one spin's atoms to the other's, which makes the two spins' bands the same at every k-point. None of the orders that were searched is one.", "The remaining notes are on the crystal's structure and ground state.", "In its magnetic order, a distortion strains the crystal by up to 0.4% and shifts atoms by up to 0.02 Å, which is averaged out in the structure that is given.", "Its orders lie further apart than couplings of spins could put them, mostly by their fillings of the 5f orbitals, so the order is in doubt."]}}